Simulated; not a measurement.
{"film": "Ti5Si3", "face": "Ti₅Si₃(0001)", "precursor": "TiCpCl3", "co_reactants": ["Si3H8"], "abbreviations": {"CpH": "cyclopentadiene, C5H6", "Cp": "cyclopentadienyl, C5H5"}, "about": "A calculated cycle of thermal atomic layer deposition (ALD), in growth on one face of the film itself, so it says nothing of nucleation on another material. Its values are calculated, and use a measurement only where they say so. The precursor and the process may never have been tried, and volatility wasn't calculated. * marks an adsorbed species, (g) a gas and (s) a solid. Formulas show which atoms are joined, and no multiple bonds.", "caveat": "In rev-vdW-DF2's tests of this slab with Cl, CO and an adatom, a finer k-mesh than the energies' moved an energy of adsorption by up to 0.005 eV (0.2%), and more held layers by 0.08 eV (3.8%), where the percentages are of those energies' mean size. The moments lie in the slab's held underside, and the calculated crystal has none. They vary by a few μB a cell with the method and the k-mesh, at little cost in energy. r²SCAN+rVV10 would make the clean slab a stronger magnet, and 10 meV an atom lower than without spin, but that state isn't used.", "series": ["Thermal ALD on Ti₅Si₃(0001) with Si3H8, in which the metal's precursor changes", "Thermal ALD on Ti₅Si₃(0001) from TiCpCl3, in which the co-reactant changes", "Thermal ALD from TiCpCl3 and Si3H8, in which the film or its face changes"], "conditions": "TiCpCl3 at 10 Pa for 2 s, then Si3H8 at 100 Pa for 10 s, each followed by 5 s in vacuum.", "method": {"slab": "The slab was cut from the crystal at rev-vdW-DF2's lattice (a = 7.444, c = 5.105 Å), and is 7.7 Å thick, with its lowest 53% of atoms held and Si and Ti outermost. In rev-vdW-DF2 it had the lowest surface energy of 13 endings of 3 low-index faces that aren't polar, each in its smallest cell, at chemical potentials midway between those of the film's equilibria with its two neighbouring solids. It's a magnet in rev-vdW-DF2, with up to 0.3 μB on an atom, and the learned potentials that proposed its structures take no spin.", "dft": "Plane-wave PAW DFT in our DFT code. Each adsorbed fragment and each step was calculated alone on a slab about 11 to 14 Å wide. Learned potentials proposed poses and paths, and rev-vdW-DF2 gave the structures and the adsorbates' harmonic vibrations. r²SCAN+rVV10, optB88-vdW and RPBE are single points on those. optB88-vdW is close kin to rev-vdW-DF2, so their agreement shows little. RPBE has no dispersion, and can leave a molecule unbound on those structures, which acts as a false barrier to its landing, so its kinetics means little for bulky precursors. r²SCAN+rVV10 would make this slab a magnet, so for states with a moment it ran without spin, and rev-vdW-DF2's change with spin was added. ", "network": "The steps were listed by rule: the loss of each ligand, the scissions of small fragments, chosen transfers of H and of ligands, and the ways to volatile products. A step outside that list may be faster. A metal complex or silane that any of our cycles doses is taken only in the pose in which it lands, even where a step makes it on the face. Some have a form that is lower by 0.2 to about 2 eV, so such a step can be far too slow. A larger ligand breaks down only by the one or two routes that a rough search with the learned potential PET-MAD found easiest, and takes H in one order. That choice matters: for one Ru precursor, adding other cycles' carbon fragments cut the growth 7 to 600 times, and the precursor's own deposition thousands of times.", "rates": "Harmonic transition-state theory, on the adsorbates' own modes less a saddle's lowest, with those under 50 cm⁻¹ raised to that, and ideal gases with their full entropy. There's no tunnelling, and equivalent paths count once. Diffusion and a molecule's landing in its adsorbed state are assumed to have no barrier. An atom joins or leaves a solid, with no barrier, as a bare adatom. On a flat face a lone one usually lies well above the solid, so the last ligand may leave more easily at a real step or island. A metal atom can also do so with one of the face's O, as at a kink, and in a further run with one halogen. Either can give etching, which may or may not be real. Where DFT's layers of a compound film's own elements, or of Al or Zn, gather into islands, atoms also pass straight between those and the solids, which can speed etching as well as growth, though a step's values are a lone adatom's. Other atoms first have to leave theirs.", "simulation": "Our own mean-field rate equations, with 15 sites a nm² and nothing fitted to measurements, ran from the clean face for up to 100 cycles. Residues can go on building up for thousands, so even a growth that isn't marked as still changing may later fall, or stop. By-products never return, one with a metal, Si or B but no C or H leaves no faster than its vapour pressure in that functional allows (where it isn't also a reactant, and the calculated solids and 100 Pa of O2 can make it up; RPBE's is often many powers of ten above the others', and can give false etching), and the face keeps its structure. In a cycle, residues stay on top and block the face, and a solid that their chemical potentials favour is only noted. The precursor was also run by itself, on the steps that all its cycles on this face share, and once more with its metal's carbides, nitrides, oxides and phosphides free to grow and one atomic layer of the film within reach. Any carbon of its own can also become graphite, with no barrier, in a third such run, and in no other. In those three its own O, and its N except on a nitride, are crowded as its other fragments are. No other solid has a surface of its own, so the model can miss the growth of an oxide that ends a real window. The cycles ended sooner only where they repeated exactly, or were very slow to integrate. Any others are marked as still changing if their deposit varied by over 5% plus 0.005 atoms a nm² in the last 30, unless they swing. A swing's mean can depend on the time steps. The metal and each calculated compound of the film's two elements can grow, with no barrier to nucleation or to mixing, though a bare metal atom reaches a compound only through its pure solid, and one atomic layer of the earlier film can react in each cycle, or in the whole of a reactant's run by itself. Many windows rest on that depth. Si or B that nothing takes up stays adsorbed, so its dose limits itself by assumption. Bare foreign adatoms that are under 1e-20 a site name no solid, unless the face also holds islands of them, or bare carbon chains.", "crowding": "A fragment's binding weakens as in DFT's layers of it, or of one with the same two or more atoms other than H, and steeply beyond the densest, which a small cell can make too sharp for a large ligand. Any other, and NH3, is raised by the layer's spreading pressure times its van der Waals footprint, and if it's volatile by at most its binding. Any attraction in DFT's layers is left out, unless single atoms gather into islands. A gas with a calculated vapour pressure counts as volatile above 1e-4 Pa, a sharp switch that can itself start or stop the growth. Only this cycle's own layers lend their curves, so another cycle on this face may crowd the same fragment differently. A molecule that may lie on top of the layer takes almost no room, so one that evaporates slowly can pile up past a layer. A metal complex's saddle is raised as its reactants are, and any other by the mean of its two sides. There are no hydrogen bonds between unlike species, so NH3 and H2O are hindered too much. In 5678 of our rev-vdW-DF2 calculations of a fragment or a saddle in a layer of another, made after this rule was chosen, the mean rise was 0.52 eV, and 0.80 eV by this rule, whose mean error was 0.50 eV (77% of the rises' mean size). 40% of those layers were of O, CO, Cl or F, and 75% on pure metals. A full layer can jam, since a step's products need their whole size in it, which can give a false lack of growth. Growth can be very sensitive to those sizes: making one residue 7% smaller cut one cycle's a hundredfold, and giving fragments that differ only in H their own sizes, in place of one, moved some onsets by over 200 K, in several functionals alike. The model also assumes that H crowds only H, that bare metal atoms crowd only each other, that a co-reactant's own O, N, halogen, Si, B, Al or Zn species crowd only each other (but for O beside a halide or oxide precursor), and that all the rest crowd each other. In DFT's layers those groups do crowd each other. The assumption stands in for a real layer's defects and for reactions on top of it, so the groups' amounts can add up to more than a real face holds. One further run has a single group. Where a layer was calculated in two cells, and its lone fragment binds more strongly in the wider one than in the narrower, that gain is left out, as is any smaller repulsion."}, "checks_against_measurements": ["This model missed our pass mark against published processes (70% of each outcome right, and temperatures within 50 K, better than guessing their median and 75% in order). So did an earlier version, whose cases guided its changes. It ran at its own doses, on flat faces, and is fitted to no case, but wasn't built blind to any. Growth counted, self-limited or not, at any temperature that the paper tried, unless one foreign solid stayed favoured. The figures are rev-vdW-DF2's. Its new cases are too few for a pass. Of 6 processes that grew the metal, it grew it in 3, but all of those are just old cases with one more dose. In 6 that grew an oxide or a nitride, it grew no metal, but nothing else either. For 7 precursors, its temperatures of decomposition were a mean 219 K from the published ones (42% of the absolute temperature; +162 K with its sign), or 120 K (23%; +40 K) if their carbon can become graphite, against 85 K for guessing their median. Many of the published ones are only upper bounds, and one is disputed. On the old cases, which are no test of the changes, it grew the metal in 19 of the 24 that did (RPBE in 4, and rev-vdW-DF2 in 2 if every adsorbate crowds every other), and wrongly in 3 of the 11 that didn't. It was off by 78 K (16%; +58 K) in 18 lowest reported temperatures of growth, against 47 K for guessing, and by 267 K (50%; +255 K) in 8 of decomposition, or 126 K (24%; +37 K) with graphite, against 86 K. Temperatures outside 50 to 650 °C count as those ends, and without graphite 9 of the 15 precursors didn't decompose below 650 °C. Most of the processes that grew the metal burn the ligands of Ru, Rh or Ir, and none confirms the model's growth from a chloride, or of a silicide or an aluminide.", "The model also missed our pass mark on published processes for Co, Cu, Ni, Pt, W and four nitrides, with no silicide or aluminide among them. They were listed beforehand, but the model was then changed after runs on closely related cycles, and a few weren't calculated. In rev-vdW-DF2 it grew the metal in 13 of 15 that did (7 if every adsorbate crowds every other, and 4 in RPBE), though two of those were only a Cu precursor's own decomposition. The count stayed at 13 until more of nitrogen's steps were added, which made it 14, but that came after these results had been seen, so the gain is no test. It grew the metal in just 2 of 12 more that had been set aside as poorer tests. It grew a conducting nitride in 2 of 10 that did, and only from 450 °C. Of 28 that gave an oxide, another nitride or nothing, it wrongly grew the conductor in 11 (4 with that crowding), and nothing in 14. With O₂ or O₃ as the only co-reactant, all 12 processes of Co, Cu, Ni and W really gave oxides, but it gave the metal in 7. It was off by a mean 122 K (23% of the absolute temperature; +89 K with its sign) in 11 lowest reported temperatures of growth, most of all on the nitrides, against 79 K for guessing their median. In 11 temperatures of decomposition, many only bounds and none on Cu or Ni, it was off by 264 K (51%; +264 K), or 135 K (26%; +84 K) with graphite, against 66 K. Those figures count as 650 °C the 2 that didn't grow below that, and the 7 that didn't decompose (1 with graphite).", "Against the tabulated enthalpies of 26 whole reactions of 12 precursors (halides, carbonyls and RuO₄), for each molecule of precursor, the mean absolute error was 1.57 eV (47% of the mean size) in rev-vdW-DF2, 1.59 (47%) in r²SCAN+rVV10, 1.94 (57%) in optB88-vdW and 1.76 (52%) in RPBE. Every one was too far uphill in every method, so the methods' spread doesn't show this error. VASP repeated three of them in all but RPBE, and was a further 0.05 to 0.36 eV uphill (2% to 13% of the error). In rev-vdW-DF2, 93 differences between them of over 0.3 eV (5.1 on average) were 15% off, and 95% had the right sign. So rev-vdW-DF2 missed our pass mark (0.5 eV and 15%). For 3 that burn two precursors' ligands, the mean absolute error was 5.53 eV (8.9% of the mean size) in rev-vdW-DF2, 4.46 (7.1%) in r²SCAN+rVV10, 5.67 (9.1%) in optB88-vdW and 4.88 (7.8%) in RPBE. So rev-vdW-DF2 missed our pass mark (the same).", "Against 15 barriers of small molecules on Ru, Rh, Ir and NiAl, derived from measurements (three are those of functionals that match molecular beams, one of them RPBE), the mean absolute error was 0.41 eV (46% of the mean size) in rev-vdW-DF2, 0.50 (55%) in r²SCAN+rVV10, 0.35 (39%) in optB88-vdW and 0.16 (18%) in RPBE. On average rev-vdW-DF2 put the 7 from the gas 0.56 eV (77%) too low, the 5 splittings on the surface 0.29 eV (31%) too low and the 3 recombinations 0.28 eV (22%) too high. In rev-vdW-DF2, 29 differences between them of over 0.2 eV (0.87 on average) were 58% off, and 86% had the right sign. So rev-vdW-DF2 missed our pass mark (0.2 eV and 25%, with differences under 50% off and 85% right in sign). RPBE met it. Trends between faces are barely tested. No measured case had a halogen, a precursor or a large ligand, or was on Mo or a silicide.", "Against 9 binding energies of H, O and small molecules on Ru, Rh and Ir, derived from measurements, the mean absolute error was 0.33 eV (29% of the mean size) in rev-vdW-DF2, 0.49 (43%) in r²SCAN+rVV10, 0.33 (29%) in optB88-vdW and 0.29 (25%) in RPBE. In rev-vdW-DF2, all of them were too strong. RPBE's error is mostly that of NH₃ and two alkanes, which it binds too weakly or not at all. In rev-vdW-DF2, 7 differences between them of over 0.2 eV (0.61 on average) were 25% off, and 100% had the right sign. So rev-vdW-DF2 missed our pass mark (0.2 eV and 25%, with differences under 50% off and 85% right in sign). Trends between faces are barely tested. No measured case had a halogen, a precursor or a large ligand, or was on Mo or a compound."], "this_network": {"fragments": 74, "steps": {"with a saddle": 87, "with no saddle on their lowest proposed path": 10, "with an estimated top": 7, "dropped, since a fragment of theirs falls apart by itself": 2, "left out for want of a value": 1}, "layers": 14, "left_out": ["SiH3SiH2SiH2* → SiH2SiH2* + SiH3*"]}, "how_steps_are_given": "Each functional's list is the reaction energy and the barrier (electronic, in eV), and log10 of the rate constant per second at 200, 300 and 400 °C. All are for the bare face, and count from reactants that lie apart, so crowding changes them. A rate is the constant times each reactant's coverage, and a landing's is for one site at its dose's pressure. The bonds and the prefactor are rev-vdW-DF2's, and the prefactor goes with the electronic barrier at 300 °C. The lists of fastest steps rank only scissions, chosen transfers and desorption, and not additions or most other reverse steps, which may be faster.", "cycle": {"simulation": "rev-vdW-DF2's at 400 °C", "outcome": "no growth of Ti5Si3, with solid SiC favoured", "route": "A closed route for one unit of film, which doesn't run at any useful rate. It's pieced together from the commonest steps in any of that simulation's cycles, with a preference for taking up a co-reactant and for ordinary by-products.", "net": {"reaction": "5 TiCpCl3(g) + 31/4 Si3H8(g) → Ti5Si3(s) + 5 cyclo[CH(SiH3)CHCHCHCH](g) + 15/2 SiCl2(g) + 8 H2(g) + 31/4 SiH4(g)", "electronic energy, and free energy at 200, 300 and 400 °C with each gas at 1 bar, in eV": {"rev-vdW-DF2": [14.71, 5.02, 3.23, 1.47], "r²SCAN+rVV10": [17.99, 8.3, 6.51, 4.75], "optB88-vdW": [15.64, 5.95, 4.16, 2.4], "RPBE": [14.67, 4.98, 3.19, 1.43]}, "agreement": "The functionals agree on the sign at 300 °C, where they differ by up to 3.32 eV, or 78% of its mean size.", "by_other_methods": {"about": "Enthalpy at 298 K, partly from measurement. The gases and the solid's free atoms are in each method, in Gaussians, with rev-vdW-DF2's vibrations. The atoms condense by their elements' measured enthalpies of sublimation (CRC Handbook, 2000), and a compound forms from its elements in rev-vdW-DF2. It has no spin–orbit coupling, whose lowering of a heavy atom would put deposition further downhill. No rate or simulation uses it. Against the tabulated enthalpies of 12 reductions of gaseous halides and oxides by H₂, the mean absolute error was 0.46 eV (20% of the mean size) in ωB97M-V, 0.55 (23%) in ωB97M(2) and 0.35 (15%) in CCSD(T). So ωB97M-V missed our pass mark (0.5 eV and 15%). On the 26 reactions by which the slabs' methods were checked, the mean absolute error was 0.72 eV (21% of the mean size) in ωB97M-V, 0.85 (25%) in ωB97M(2) and 0.32 (9.4%) in CCSD(T). On the 3 that burn ligands, the mean absolute error was 1.68 eV (2.7% of the mean size) in ωB97M-V, 1.68 (2.7%) in ωB97M(2) and 0.32 (2.1%) in CCSD(T) (on the 1 that gave a value). No scored case had Rh or Ir.", "enthalpy_at_25_°C_eV": {"CCSD(T)": 13.63, "ωB97M-V": 9.29, "ωB97M(2)": 12.6}}}, "doses": [{"dose": "TiCpCl3", "sum": "5 TiCpCl3(g) + 21/2 Si* → Ti5Si3(s) + 5 cyclo[CCCCHCH]* + 15/2 SiCl2(g) + 15/2 H2(g)", "steps": [{"step": "TiCpCl3(g) → TiCpCl3*", "times": "5", "rev-vdW-DF2": [-2.57, 0.0, 3.7, 3.7, 3.7], "r²SCAN+rVV10": [-2.69, 0.0, 3.7, 3.7, 3.7], "optB88-vdW": [-2.6, 0.0, 3.7, 3.7, 3.7], "RPBE": [-1.03, 0.0, 3.7, 3.7, 3.7]}, {"step": "TiCpCl3* → TiCpCl2* + Cl*, with no saddle by assumption", "times": "5", "note": "Many starts of TiCpCl3* fell apart as they relaxed on the learned potential PET-MAD, so the simulation lets it split and rejoin with no saddle, beside any path that has one. DFT didn't test that.", "reaction_energy_eV": {"rev-vdW-DF2": -2.63, "r²SCAN+rVV10": -2.61, "optB88-vdW": -2.4, "RPBE": -1.79}}, {"step": "TiCpCl2* → TiCpCl* + Cl*", "times": "5", "rev-vdW-DF2": [-0.6, 0.41, 8.7, 9.4, 9.9], "r²SCAN+rVV10": [-0.71, 0.35, 9.4, 10.0, 10.4], "optB88-vdW": [-0.6, 0.37, 9.1, 9.7, 10.2], "RPBE": [-0.51, 0.35, 9.4, 10.0, 10.4], "bonds_at_the_saddle": "Ti–Cl 3.27 Å", "log10_prefactor": 13.0}, {"step": "TiCpCl* → Ti(Cp)* + Cl*", "times": "5", "rev-vdW-DF2": [-0.61, 0.44, 7.8, 8.8, 9.4], "r²SCAN+rVV10": [-0.62, 0.5, 7.1, 8.2, 9.0], "optB88-vdW": [-0.65, 0.42, 8.0, 8.9, 9.6], "RPBE": [-1.1, 0.11, 11.3, 11.7, 11.9], "bonds_at_the_saddle": "Ti–Cl 2.80 Å", "log10_prefactor": 12.6}, {"step": "Ti(Cp)* → Ti(cyclo[CCHCHCHCH])* + H*", "times": "5", "rev-vdW-DF2": [-0.74, 5.8, 6.9, 7.7], "r²SCAN+rVV10": [-0.78, 0.84, 5.1, 6.4, 7.3], "optB88-vdW": [-0.58, 0.88, 4.6, 6.0, 6.9], "RPBE": [-0.17, 1.09, 2.4, 4.2, 5.4], "bonds_at_the_saddle": "C–H 1.52 Å", "log10_prefactor": 13.7}, {"step": "Ti(cyclo[CCHCHCHCH])* → Ti* + cyclo[CCHCHCHCH]*", "times": "5", "rev-vdW-DF2": [0.32, 0.75, 4.6, 5.9, 6.9], "r²SCAN+rVV10": [0.43, 0.9, 3.0, 4.6, 5.8], "optB88-vdW": [0.36, 0.74, 4.7, 6.1, 7.1], "RPBE": [0.55, 0.95, 2.5, 4.3, 5.5], "bonds_at_the_saddle": "Ti–C 3.96 Å", "log10_prefactor": 12.6}, {"step": "cyclo[CCHCHCHCH]* → cyclo[CCCHCHCH]* + H*", "times": "5", "rev-vdW-DF2": [-1.62, 0.3, 10.9, 11.2, 11.5], "r²SCAN+rVV10": [-1.73, 0.31, 10.7, 11.1, 11.4], "optB88-vdW": [-1.61, 0.34, 10.4, 10.8, 11.1], "RPBE": [-1.49, 0.37, 10.1, 10.6, 10.9], "bonds_at_the_saddle": "C–H 1.44 Å", "log10_prefactor": 13.8}, {"step": "cyclo[CCCHCHCH]* → cyclo[CCCCHCH]* + H*", "times": "5", "rev-vdW-DF2": [-0.99, 1.29, 0.8, 2.9, 4.4], "r²SCAN+rVV10": [-1.05, 1.36, 0.0, 2.2, 3.8], "optB88-vdW": [-0.93, 1.37, -0.1, 2.2, 3.8], "RPBE": [-0.78, 1.44, -0.9, 1.5, 3.3], "bonds_at_the_saddle": "C–H 1.68 Å", "log10_prefactor": 14.2}, {"step": "2 H* → H2*", "times": "15/2", "rev-vdW-DF2": [2.3, 2.41, -12.1, -7.6, -4.4], "r²SCAN+rVV10": [2.49, 2.59, -14.1, -9.2, -5.8], "optB88-vdW": [2.28, 2.4, -12.1, -7.5, -4.4], "RPBE": [2.16, 2.29, -10.9, -6.5, -3.5], "bonds_at_the_saddle": "H–H 0.84 Å", "log10_prefactor": 13.6}, {"step": "H2* → H2(g)", "times": "15/2", "rev-vdW-DF2": [0.38, 0.38, 10.9, 11.4, 11.8], "r²SCAN+rVV10": [0.42, 0.42, 10.5, 11.1, 11.5], "optB88-vdW": [0.36, 0.36, 11.2, 11.7, 12.0], "RPBE": [0.17, 0.17, 13.0, 13.1, 13.1], "log10_prefactor": 14.8}, {"step": "Ti* → Ti(s)", "times": "5", "reaction_energy_eV": {"rev-vdW-DF2": 0.0, "r²SCAN+rVV10": -0.03, "optB88-vdW": -0.03, "RPBE": 0.03}}, {"step": "Ti(s) + Si* → TiSi(s)", "times": "5", "reaction_energy_eV": {"rev-vdW-DF2": -1.29, "r²SCAN+rVV10": -1.45, "optB88-vdW": -1.22, "RPBE": -1.39}}, {"step": "5/2 TiSi(s) → 1/2 Ti5Si3(s) + Si*", "times": "2", "reaction_energy_eV": {"rev-vdW-DF2": 0.51, "r²SCAN+rVV10": 0.6, "optB88-vdW": 0.47, "RPBE": 0.6}}, {"step": "Cl* + Si* → SiCl*", "times": "15/2", "rev-vdW-DF2": [1.47, 1.53, -2.9, -0.1, 1.9], "r²SCAN+rVV10": [1.6, 1.68, -4.5, -1.4, 0.8], "optB88-vdW": [1.46, 1.49, -2.5, 0.3, 2.2], "RPBE": [1.27, 1.33, -0.8, 1.6, 3.4], "bonds_at_the_saddle": "Si–Cl 2.59 Å", "log10_prefactor": 13.3}, {"step": "SiCl* + Cl* → SiCl2*", "times": "15/2", "rev-vdW-DF2": [0.86, 1.5, -3.2, -0.4, 1.5], "r²SCAN+rVV10": [0.87, 1.5, -3.3, -0.5, 1.5], "optB88-vdW": [0.82, 1.42, -2.3, 0.3, 2.1], "RPBE": [0.66, 1.11, 0.9, 3.0, 4.5], "bonds_at_the_saddle": "Si–Cl 3.13 Å", "log10_prefactor": 12.7}, {"step": "SiCl2* → SiCl2(g)", "times": "15/2", "rev-vdW-DF2": [3.59, 3.59, -19.8, -13.3, -8.8], "r²SCAN+rVV10": [3.9, 3.9, -23.1, -16.0, -11.1], "optB88-vdW": [3.53, 3.53, -19.1, -12.8, -8.3], "RPBE": [2.58, 2.58, -9.0, -4.4, -1.2], "log10_prefactor": 18.3}]}, {"dose": "Si3H8", "sum": "31/4 Si3H8(g) + 5 cyclo[CCCCHCH]* → 5 cyclo[CH(SiH3)CHCHCHCH](g) + 1/2 H2(g) + 31/4 SiH4(g) + 21/2 Si*", "steps": [{"step": "Si3H8(g) → Si3H8*", "times": "31/4", "rev-vdW-DF2": [-2.64, 0.0, 4.9, 4.9, 4.8], "r²SCAN+rVV10": [-2.74, 0.0, 4.9, 4.9, 4.8], "optB88-vdW": [-2.53, 0.0, 4.9, 4.9, 4.8], "RPBE": [-1.47, 0.0, 4.9, 4.9, 4.8]}, {"step": "Si3H8* → SiH3SiH2SiH2* + H*, with no saddle by assumption", "times": "31/4", "note": "Many starts of Si3H8* fell apart as they relaxed on the learned potential PET-MAD, so the simulation lets it split and rejoin with no saddle, beside any path that has one. DFT didn't test that.", "reaction_energy_eV": {"rev-vdW-DF2": -1.97, "r²SCAN+rVV10": -2.09, "optB88-vdW": -1.71, "RPBE": -1.51}}, {"step": "SiH3SiH2SiH2* → SiH3SiH2* + SiH2*", "times": "31/4", "note": "Its top isn't a converged saddle, but is held where a learned potential's was.", "rev-vdW-DF2": [-0.8, 0.78, 4.7, 6.2, 7.2], "r²SCAN+rVV10": [-0.81, 0.79, 4.7, 6.1, 7.2], "optB88-vdW": [-0.9, 0.86, 3.9, 5.5, 6.6], "RPBE": [-0.72, 0.88, 3.7, 5.3, 6.5], "log10_prefactor": 13.0}, {"step": "SiH3SiH2* → SiH2* + SiH3*", "times": "31/4", "rev-vdW-DF2": [-1.0, 0.58, 7.2, 8.2, 8.9], "r²SCAN+rVV10": [-1.01, 0.65, 6.4, 7.6, 8.4], "optB88-vdW": [-0.93, 0.6, 7.0, 8.0, 8.8], "RPBE": [-0.76, 0.66, 6.3, 7.5, 8.3], "bonds_at_the_saddle": "Si–Si 4.28 Å", "log10_prefactor": 13.3}, {"step": "SiH2* → SiH* + H*", "times": "21/2", "rev-vdW-DF2": [-0.86, 0.38, 9.8, 10.5, 10.9], "r²SCAN+rVV10": [-0.9, 0.35, 10.1, 10.7, 11.1], "optB88-vdW": [-0.84, 0.41, 9.5, 10.2, 10.7], "RPBE": [-0.8, 0.33, 10.3, 10.9, 11.3], "bonds_at_the_saddle": "Si–H 2.12 Å", "log10_prefactor": 13.8}, {"step": "SiH* → Si* + H*", "times": "21/2", "rev-vdW-DF2": [-0.9, 0.25, 10.6, 11.0, 11.3], "r²SCAN+rVV10": [-0.99, 0.23, 10.7, 11.1, 11.4], "optB88-vdW": [-0.88, 0.27, 10.3, 10.7, 11.1], "RPBE": [-0.83, 0.26, 10.5, 10.9, 11.2], "bonds_at_the_saddle": "Si–H 2.11 Å", "log10_prefactor": 13.2}, {"step": "cyclo[CCCCHCH]* + H* → cyclo[CCCHCHCH]*", "times": "5", "rev-vdW-DF2": [0.99, 2.27, -10.6, -6.4, -3.4], "r²SCAN+rVV10": [1.05, 2.41, -12.0, -7.6, -4.5], "optB88-vdW": [0.93, 2.3, -10.9, -6.6, -3.6], "RPBE": [0.78, 2.22, -10.0, -5.9, -3.0], "bonds_at_the_saddle": "C–H 1.68 Å", "log10_prefactor": 13.6}, {"step": "cyclo[CCCHCHCH]* + H* → cyclo[CCHCHCHCH]*", "times": "5", "rev-vdW-DF2": [1.62, 1.91, -6.7, -3.2, -0.8], "r²SCAN+rVV10": [1.73, 2.04, -8.1, -4.3, -1.7], "optB88-vdW": [1.61, 1.95, -7.1, -3.6, -1.0], "RPBE": [1.49, 1.86, -6.1, -2.7, -0.3], "bonds_at_the_saddle": "C–H 1.44 Å", "log10_prefactor": 13.6}, {"step": "cyclo[CCHCHCHCH]* + H* → (Cp)*", "times": "5", "rev-vdW-DF2": [0.9, 1.66, -4.7, -1.6, 0.6], "r²SCAN+rVV10": [1.01, 1.79, -6.0, -2.7, -0.4], "optB88-vdW": [0.83, 1.65, -4.6, -1.5, 0.7], "RPBE": [0.69, 1.54, -3.4, -0.5, 1.5], "bonds_at_the_saddle": "C–H 1.53 Å", "log10_prefactor": 13.0}, {"step": "(Cp)* + SiH2* → cyclo[CH(SiH2)CHCHCHCH]*", "times": "5", "rev-vdW-DF2": [1.04, 1.38, -1.4, 1.1, 2.9], "r²SCAN+rVV10": [0.99, 1.32, -0.8, 1.7, 3.4], "optB88-vdW": [0.94, 1.4, -1.7, 0.9, 2.7], "RPBE": [0.57, 1.3, -0.5, 1.8, 3.5], "bonds_at_the_saddle": "Si–C 2.42 Å", "log10_prefactor": 13.3}, {"step": "cyclo[CH(SiH2)CHCHCHCH]* + H* → cyclo[CH(SiH3)CHCHCHCH]*, with no saddle by assumption", "times": "5", "note": "Many starts of cyclo[CH(SiH3)CHCHCHCH]* fell apart as they relaxed on the learned potential PET-MAD, so the simulation lets it split and rejoin with no saddle, beside any path that has one. DFT didn't test that.", "reaction_energy_eV": {"rev-vdW-DF2": 1.32, "r²SCAN+rVV10": 1.37, "optB88-vdW": 1.27, "RPBE": 0.93}}, {"step": "cyclo[CH(SiH3)CHCHCHCH]* → cyclo[CH(SiH3)CHCHCHCH](g)", "times": "5", "rev-vdW-DF2": [2.68, 2.68, -10.0, -5.1, -1.7], "r²SCAN+rVV10": [2.84, 2.84, -11.8, -6.6, -3.0], "optB88-vdW": [2.58, 2.58, -9.0, -4.3, -1.0], "RPBE": [1.64, 1.64, 1.1, 4.0, 6.1], "log10_prefactor": 18.4}, {"step": "SiH3* + H* → SiH4*, with no saddle by assumption", "times": "31/4", "note": "Many starts of SiH4* fell apart as they relaxed on the learned potential PET-MAD, so the simulation lets it split and rejoin with no saddle, beside any path that has one. DFT didn't test that.", "reaction_energy_eV": {"rev-vdW-DF2": 1.04, "r²SCAN+rVV10": 1.08, "optB88-vdW": 1.04, "RPBE": 0.99}}, {"step": "SiH4* → SiH4(g)", "times": "31/4", "rev-vdW-DF2": [2.4, 2.4, -8.9, -4.5, -1.4], "r²SCAN+rVV10": [2.57, 2.57, -10.7, -6.0, -2.7], "optB88-vdW": [2.27, 2.27, -7.5, -3.3, -0.4], "RPBE": [1.66, 1.66, -0.9, 2.1, 4.2], "log10_prefactor": 16.6}, {"step": "2 H* → H2*", "times": "1/2", "values": "as above"}, {"step": "H2* → H2(g)", "times": "1/2", "values": "as above"}]}]}, "competing_reactions": {"fastest_steps_of_each_reactant_and_ligand": {"TiCpCl3*": [{"step": "TiCpCl3* → TiCpCl2* + Cl*", "note": "Its top isn't a converged saddle, but is held where a learned potential's was.", "rev-vdW-DF2": [-2.63, 0.01, 12.1, 12.1, 12.1], "r²SCAN+rVV10": [-2.61, 0.01, 12.1, 12.1, 12.1], "optB88-vdW": [-2.4, 0.01, 12.2, 12.2, 12.2], "RPBE": [-1.79, 0.0, 12.3, 12.3, 12.3], "log10_prefactor": 12.2}, {"step": "TiCpCl3* → Ti(cyclo[CCHCHCHCH])Cl3* + H*", "note": "Its lowest proposed path had no saddle. Any further barrier is the height of a pose on that path over the lowest one.", "rev-vdW-DF2": [-2.32, 6.0, 7.2, 8.0], "r²SCAN+rVV10": [-2.31, 0.76, 6.2, 7.3, 8.1], "optB88-vdW": [-2.06, 6.1, 7.2, 8.1], "RPBE": [-1.33, 0.84, 5.4, 6.7, 7.6], "log10_prefactor": 14.0}, {"step": "TiCpCl3* → TiCl3* + (Cp)*", "rev-vdW-DF2": [-1.88, 1.34, -0.1, 2.3, 4.0], "r²SCAN+rVV10": [-1.84, 1.42, -0.9, 1.6, 3.4], "optB88-vdW": [-1.69, 1.3, 0.3, 2.6, 4.2], "RPBE": [-1.31, 1.49, -1.7, 1.0, 2.9], "bonds_at_the_saddle": "Ti–C 2.25 Å", "log10_prefactor": 14.0}, {"step": "TiCpCl3* → TiCpCl3(g)", "rev-vdW-DF2": [2.57, 2.57, -8.2, -3.6, -0.4], "r²SCAN+rVV10": [2.69, 2.69, -9.5, -4.7, -1.4], "optB88-vdW": [2.6, 2.6, -8.5, -3.9, -0.7], "RPBE": [1.03, 1.03, 8.1, 9.9, 11.0], "log10_prefactor": 19.0}], "Si3H8*": [{"step": "Si3H8* → SiH3SiH2SiH2* + H*, with no saddle by assumption", "values": "as above"}, {"step": "Si3H8* → SiH3SiH2* + SiH3*", "note": "Its lowest proposed path had no saddle. Any further barrier is the height of a pose on that path over the lowest one.", "rev-vdW-DF2": [-2.12, 0.0, 12.5, 12.3, 12.2], "r²SCAN+rVV10": [-2.24, 0.0, 12.0, 11.9, 11.9], "optB88-vdW": [-2.01, 0.0, 11.7, 11.7, 11.7], "RPBE": [-1.74, 0.19, 9.6, 9.9, 10.2], "log10_prefactor": 12.3}, {"step": "Si3H8* → SiH3SiHSiH3* + H*", "rev-vdW-DF2": [-1.69, 0.27, 10.4, 10.9, 11.2], "r²SCAN+rVV10": [-1.8, 0.31, 10.0, 10.5, 10.9], "optB88-vdW": [-1.61, 0.26, 10.5, 11.0, 11.3], "RPBE": [-1.41, 0.29, 10.2, 10.7, 11.1], "bonds_at_the_saddle": "Si–H 2.44 Å", "log10_prefactor": 13.3}, {"step": "Si3H8* → Si3H8(g)", "rev-vdW-DF2": [2.64, 2.64, -9.7, -4.9, -1.5], "r²SCAN+rVV10": [2.74, 2.74, -10.8, -5.8, -2.3], "optB88-vdW": [2.53, 2.53, -8.5, -3.9, -0.7], "RPBE": [1.47, 1.47, 2.8, 5.4, 7.3], "log10_prefactor": 18.3}], "(Cp)*": [{"step": "(Cp)* → cyclo[CCHCHCHCH]* + H*", "rev-vdW-DF2": [-0.9, 0.76, 6.1, 7.3, 8.1], "r²SCAN+rVV10": [-1.01, 0.78, 5.9, 7.1, 8.0], "optB88-vdW": [-0.83, 0.82, 5.4, 6.8, 7.7], "RPBE": [-0.69, 0.85, 5.1, 6.5, 7.4], "bonds_at_the_saddle": "C–H 1.53 Å", "log10_prefactor": 14.0}]}, "the_precursor_alone": {"about": "One dose and purge of the precursor on the clean face at 400 °C, in rev-vdW-DF2's simulation.", "gases_given_off_less_taken_up_per_nm2": {"H2(g)": 4.7, "TiCpCl3(g)": -3.9, "TiCl4(g)": 2.8, "TiCl3(g)": 0.066}, "left_on_each_nm2": {"cyclo[CCCCHCH]*": 3.8, "H*": 2.1, "Ti*": 0.93}, "one_of_its_routes": "TiCpCl3(g) → 3/4 TiCl4(g) + 1/4 Ti* + cyclo[CCCCHCH]* + 3/2 H2(g)", "steps": [{"step": "TiCpCl3(g) → TiCpCl3*", "values": "as above"}, {"step": "TiCpCl3* → TiCpCl2* + Cl*, with no saddle by assumption", "values": "as above"}, {"step": "TiCpCl2* → TiCpCl* + Cl*", "values": "as above"}, {"step": "TiCpCl* → Ti(Cp)* + Cl*", "values": "as above"}, {"step": "Ti(Cp)* → Ti(cyclo[CCHCHCHCH])* + H*", "values": "as above"}, {"step": "Ti(cyclo[CCHCHCHCH])* → Ti* + cyclo[CCHCHCHCH]*", "values": "as above"}, {"step": "cyclo[CCHCHCHCH]* → cyclo[CCCHCHCH]* + H*", "values": "as above"}, {"step": "cyclo[CCCHCHCH]* → cyclo[CCCCHCH]* + H*", "values": "as above"}, {"step": "Ti* + Cl* → TiCl*", "times": "3/4", "rev-vdW-DF2": [0.4, 0.86, 4.0, 5.6, 6.7], "r²SCAN+rVV10": [0.39, 0.9, 3.6, 5.3, 6.5], "optB88-vdW": [0.36, 0.82, 4.5, 6.0, 7.1], "RPBE": [0.2, 0.74, 5.3, 6.7, 7.6], "bonds_at_the_saddle": "Ti–Cl 2.94 Å", "log10_prefactor": 13.2}, {"step": "TiCl* + Cl* → TiCl2*", "times": "3/4", "rev-vdW-DF2": [0.51, 0.85, 4.0, 5.6, 6.7], "r²SCAN+rVV10": [0.51, 0.89, 3.6, 5.3, 6.4], "optB88-vdW": [0.47, 0.8, 4.6, 6.1, 7.1], "RPBE": [0.37, 0.74, 5.2, 6.6, 7.5], "bonds_at_the_saddle": "Ti–Cl 2.83 Å", "log10_prefactor": 13.1}, {"step": "TiCl2* + Cl* → TiCl3*", "times": "3/4", "rev-vdW-DF2": [0.57, 0.94, 3.1, 4.8, 6.0], "r²SCAN+rVV10": [0.56, 0.98, 2.7, 4.5, 5.8], "optB88-vdW": [0.53, 0.9, 3.5, 5.2, 6.4], "RPBE": [0.45, 0.88, 3.7, 5.4, 6.5], "bonds_at_the_saddle": "Ti–Cl 2.91 Å", "log10_prefactor": 13.1}, {"step": "TiCl3* + Cl* → TiCl4*, with no saddle by assumption", "times": "3/4", "note": "Many starts of TiCl4* fell apart as they relaxed on the learned potential PET-MAD, so the simulation lets it split and rejoin with no saddle, beside any path that has one. DFT didn't test that.", "reaction_energy_eV": {"rev-vdW-DF2": 2.29, "r²SCAN+rVV10": 2.37, "optB88-vdW": 2.17, "RPBE": 1.97}}, {"step": "TiCl4* → TiCl4(g)", "times": "3/4", "rev-vdW-DF2": [2.75, 2.75, -11.5, -6.6, -3.2], "r²SCAN+rVV10": [2.92, 2.92, -13.4, -8.1, -4.5], "optB88-vdW": [2.77, 2.77, -11.8, -6.8, -3.4], "RPBE": [1.37, 1.37, 3.1, 5.5, 7.1], "log10_prefactor": 17.6}, {"step": "2 H* → H2*", "times": "3/2", "values": "as above"}, {"step": "H2* → H2(g)", "times": "3/2", "values": "as above"}]}, "by_thermodynamics": {"about": "Each reactant's most favourable overall reaction by itself or with the film, whatever its rate, among the calculated solids and this network's gases, by rev-vdW-DF2's free energy at 300 °C.", "TiCpCl3": {"reaction": "32/5 Ti5Si3(s) + TiCpCl3(g) → 24/5 Ti5Si4(s) + 3/2 TiCl2(s) + 5/2 TiH2(s) + 5 TiC(s)", "electronic energy, and free energy at 200, 300 and 400 °C with each gas at 1 bar, in eV": {"rev-vdW-DF2": [-9.52, -8.27, -7.92, -7.57], "r²SCAN+rVV10": [-9.93, -8.68, -8.33, -7.98], "optB88-vdW": [-10.07, -8.82, -8.47, -8.12], "RPBE": [-4.8, -3.56, -3.21, -2.85]}, "agreement": "The functionals agree on the sign at 300 °C, where they differ by up to 5.26 eV, or 75% of its mean size."}, "Si3H8": {"reaction": "31/5 Ti5Si3(s) + Si3H8(g) → 27/5 Ti5Si4(s) + 4 TiH2(s)", "electronic energy, and free energy at 200, 300 and 400 °C with each gas at 1 bar, in eV": {"rev-vdW-DF2": [-7.47, -5.71, -5.37, -5.02], "r²SCAN+rVV10": [-7.62, -5.86, -5.52, -5.17], "optB88-vdW": [-7.31, -5.55, -5.21, -4.86], "RPBE": [-4.92, -3.16, -2.82, -2.47]}, "agreement": "The functionals agree on the sign at 300 °C, where they differ by up to 2.70 eV, or 57% of its mean size."}}, "decomposition_in_the_gas": {"method": "Single points in Gaussian bases in our DFT code, on PBE0-D3(BJ) structures, for the single steps that a search with the learned potential OrbMol-v2 found likeliest. Saddles have transition-state theory's rates, and bonds that break without one a ceiling, from rejoining at every collision. The rates are for 10 Pa of the vapour in 100 Pa of N2, and are forward ones alone, so less is lost where the products rejoin. Surfaces, chains and routes of several steps aren't counted, and can be far faster. Against 5 measured rates of silanes' and aluminium alkyls' eliminations at high pressure, the rates were off by a mean factor of 18.1 in ωB97M-V, 19.8 in PBE0-D3(BJ) and 86.0 in r²SCAN-D4. As free-energy barriers, in ωB97M-V, 8 differences between them of over 0.2 eV (0.68 on average) were 29% off, and 100% had the right sign. So ωB97M-V missed our pass mark (tenfold, with differences under 50% off and 85% right in sign). No transition metal's rate was checked, nor the slowing at low pressure. These rates aren't in the simulation.", "TiCpCl3": {"fastest_at_400_°C": "TiCpCl3 → TiCl3 + Cp", "doubts": ["Some of these results are doubtful; see the notes after them."], "log10 of a ceiling on the calculated channels' forward rate per second at 200, 300 and 400 °C": {"ωB97M-V": [-12.3, -6.8, -3.0], "PBE0-D3(BJ)": [-13.6, -7.9, -3.9], "r²SCAN-D4": [-15.0, -9.1, -4.9], "ωB97M(2)": [-17.0, -10.7, -6.3], "CCSD(T)": [-16.8, -10.5, -6.1]}, "notes_on_the_results": {"doubts": ["ωB97M-V's energy of TiCpCl3 → TiCl3 + Cp is 40 kJ/mol below CCSD(T)'s 346 (both electronic), so the main value is unsure."]}}, "Si3H8": {"fastest_at_400_°C": "Si3H8 → SiH3SiH + SiH4", "log10 of a ceiling on the calculated channels' forward rate per second at 200, 300 and 400 °C": {"ωB97M-V": [-6.4, -2.3, 0.6], "PBE0-D3(BJ)": [-8.8, -4.2, -1.2], "r²SCAN-D4": [-8.9, -4.2, -1.1], "ωB97M(2)": [-6.9, -2.7, 0.2], "CCSD(T)": [-7.0, -2.7, 0.2]}}}}, "simulated_growth": {"about": "Simulated every 25 °C. Growth is the metal's atoms a nm² in the last cycle, and counts from 0.15. It's unlimited, as in chemical vapour deposition, if it's over 30 or if a dose of the precursor by itself still deposits over a quarter as much after 200 to 1,900 s of it, on the shared steps, which lack any traps or routes that this cycle's add. That deposit may then still be changing, by tenfold or more. What one reactant deposits otherwise is named at about that share, and etching is a net loss of the metal. Such rates assume an endless supply of gas. Self-limited growth needn't be saturated, since the cycle may clear the residues that stop a reactant by itself. A window is where growth is self-limited, the metal's share of the deposit is within 9 at.% of the film's, the precursor doesn't go on depositing with its residues, and no foreign solid is named. One is named only if it's favoured at the end of every dose (in unlimited growth, of the precursor's), among the elements and the incomplete set of compounds, nearly all binary, that were calculated. The face also has to hold over one atom a nm² of each of its foreign elements, even if only in whole ligands, so a solid may be favoured within a window too. Of several, the one that gains most for each of its atoms is named, though another may be more stable. All four functionals put every checked deposition from a halide, a carbonyl or RuO4 too far uphill, by about half of its enthalpy's mean size, so a lack of growth, or etching, may be false even where they agree.", "doubt": "The precursor's carbon has no sink in the model's main runs, so any that stays shuts the face, and limits the growth by assumption. A lack of deposition by the precursor alone, or a window's upper end, is therefore no sign that it's stable. In the other limit, if its carbon can also become graphite with no barrier, which may be too easy, the precursor alone still stops up to 650 °C in rev-vdW-DF2. Other residues, or fragments that don't reach bare C, can still shut the face, so that is no sign of stability either.", "rev-vdW-DF2": {"outcomes": {"50 to 100 °C": "no growth of Ti5Si3, with solid TiH2 favoured", "125 to 200 °C": "no growth of Ti5Si3", "225 to 450 °C": "no growth of Ti5Si3, with solid SiC favoured", "475 °C": "no growth of Ti5Si3, with solid C favoured", "500 to 650 °C": "no growth of Ti5Si3, with solid SiC favoured"}, "°C": [100, 200, 250, 300, 350, 400], "Ti in a cycle": [0, 0, 0, 0, 0, 0], "Si in a cycle": [0, 0.081, 0, 0, 0, 0, 0], "Ti from the precursor alone, with no sink for its carbon": [0, 0, 0, 0, 0, 0, 0], "Ti from the precursor alone, if its residues can form solids, and its carbon graphite, with no barrier": [0, 0, 0, 0, 0, 0, 0.017], "still_changing_in_the_last_cycle": "125 to 150 and 325 °C", "C left in broken ligands by its first dose": [7.5, 7.2, 7.1, 6.8, 6.6, 11, 19], "at_400_°C_where_the_cycles_give_no_growth": {"left_on_each_nm2": {"Si*": 17, "cyclo[CCCCHCH]*": 3.4, "H*": 2.1, "C*": 0.88}}}, "r²SCAN+rVV10": {"outcomes": {"50 to 125 °C": "no growth of Ti5Si3, with solid TiH2 favoured", "150 to 225 °C": "no growth of Ti5Si3", "250 to 650 °C": "no growth of Ti5Si3, with solid SiC favoured"}, "°C": [100, 200, 250, 300, 350, 400], "Ti in a cycle": [0, 0, 0, 0, 0, 0, 0], "Si in a cycle": [0, 0, 0, 0, 0, 0], "Ti from the precursor alone, with no sink for its carbon": [0, 0, 0, 0, 0, 0, 0], "Ti from the precursor alone, if its residues can form solids, and its carbon graphite, with no barrier": [0, 0, 0, 0, 0, 0, 0], "C left in broken ligands by its first dose": [7.5, 7.0, 7.1, 7.2, 6.2, 6.4, 11], "at_400_°C_where_the_cycles_give_no_growth": {"left_on_each_nm2": {"Si*": 17, "cyclo[CCCCHCH]*": 3.7, "H*": 2.1, "C*": 0.35}, "most_limiting_step": "The face is still slowly filling with C, of which the doses remove less than they bring."}}, "optB88-vdW": {"outcomes": {"50 to 75 °C": "no growth of Ti5Si3, with solid TiH2 favoured", "100 to 225 °C": "no growth of Ti5Si3", "250 to 450 °C": "no growth of Ti5Si3, with solid SiC favoured", "475 to 525 °C": "no growth of Ti5Si3, with solid C favoured", "550 to 650 °C": "no growth of Ti5Si3, with solid SiC favoured"}, "°C": [100, 200, 250, 300, 350, 400], "Ti in a cycle": [0, 0.0091, 0, 0, 0, 0, 0], "Si in a cycle": [0, 0.018, 0, 0.0076, 0, 0, 0], "Ti from the precursor alone, with no sink for its carbon": [0, 0, 0, 0, 0, 0, 0], "Ti from the precursor alone, if its residues can form solids, and its carbon graphite, with no barrier": [0, 0, 0, 0, 0, 0, 0], "C left in broken ligands by its first dose": [7.5, 7.1, 7.2, 7.0, 6.6, 8.5, 20], "at_400_°C_where_the_cycles_give_no_growth": {"left_on_each_nm2": {"Si*": 17, "cyclo[CCCCHCH]*": 3.8, "H*": 2.0, "C*": 0.42}}}, "RPBE": {"outcomes": {"50 to 300 °C": "no growth of Ti5Si3", "325 to 425 °C": "no growth of Ti5Si3, with solid SiC favoured", "450 to 575 °C": "no growth of Ti5Si3, with solid C favoured", "600 to 650 °C": "no growth of Ti5Si3, with solid SiC favoured"}, "°C": [100, 200, 250, 300, 350, 400], "Ti in a cycle": [0, 0, 0, 0, 0, 0, 0], "Si in a cycle": [0, 0.008, 0, 0, 0, 0, 0], "Ti from the precursor alone, with no sink for its carbon": [0, 0, 0, 0, 0, 0, 0], "Ti from the precursor alone, if its residues can form solids, and its carbon graphite, with no barrier": [0, 0, 0, 0, 0, 0, 0], "still_changing_in_the_last_cycle": "175 °C", "C left in broken ligands by its first dose": [5.3, 5.4, 5.5, 6.2, 8.5, 11, 11], "at_400_°C_where_the_cycles_give_no_growth": {"left_on_each_nm2": {"Si*": 17, "H*": 1.7, "C*": 1.7, "cyclo[CCCCHCH]*": 1.3}}}, "rev-vdW-DF2, if every adsorbate crowds every other": {"50 to 100 °C": "no growth of Ti5Si3, with solid TiH2 favoured", "125 to 175 °C": "no growth of Ti5Si3", "200 to 475 °C": "no growth of Ti5Si3, with solid SiC favoured", "500 °C": "no growth of Ti5Si3, with solid C favoured", "525 °C": "no growth of Ti5Si3, with solid TiC favoured", "550 to 650 °C": "no growth of Ti5Si3, with solid SiC favoured"}, "rev-vdW-DF2, if a metal atom can join or leave the film with one halogen, as at a kink": {"50 to 100 °C": "no growth of Ti5Si3, with solid TiH2 favoured", "125 to 200 °C": "no growth of Ti5Si3", "225 to 450 °C": "no growth of Ti5Si3, with solid SiC favoured", "475 °C": "no growth of Ti5Si3, with solid C favoured", "500 to 650 °C": "no growth of Ti5Si3, with solid SiC favoured"}}, "one_simulated_cycle": {"about": "Cycle 100 of rev-vdW-DF2's simulation at 400 °C, on each nm². Only the largest amounts are given.", "doses": [{"dose": "TiCpCl3", "gases_given_off_less_taken_up": {}, "left_after_its_purge": {"Si*": 17, "cyclo[CCCCHCH]*": 3.4, "H*": 2.1, "C*": 0.88, "CHCHC*": 0.52, "C2*": 0.079}, "change_in_solids": {}}, {"dose": "Si3H8", "gases_given_off_less_taken_up": {}, "left_after_its_purge": {"Si*": 17, "cyclo[CCCCHCH]*": 3.4, "H*": 2.1, "C*": 0.88, "CHCHC*": 0.52, "C2*": 0.079}, "change_in_solids": {}}]}, "simulated_window_up_to_400_°C": {"rev-vdW-DF2": "none", "r²SCAN+rVV10": "none", "optB88-vdW": "none", "RPBE": "none", "agreement": "No functional has one.", "rev-vdW-DF2, if every adsorbate crowds every other": "none", "rev-vdW-DF2, if the steps whose tops weren't found have no barrier": "none", "rev-vdW-DF2, if a metal atom can join or leave the film with one halogen, as at a kink": "none"}}